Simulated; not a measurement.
{"material": "amorphous Zr₈₁Ti₁₉ oxide", "nominal_atomic_percent": {"O": 66.67, "Ti": 6.33, "Zr": 27.0}, "how_its_cells_were_made": "The learned potential PET-MAD-S 1.6 cooled 6 melts of about 100 atoms (starting temperature 3300 to 3800 K) at 73 to 740 K/ps, with its pressure corrected to DFT's, to 45% of their starting temperature, and then to 300 K in a few ps. VASP, in r²SCAN+rVV10 without spin, then relaxed each glass's atoms and volume at 0 K. Springs kept the hot anions from pairing. So fast a quench leaves more disorder than a real glass has, and the composition may really crystallise or unmix.", "cell": "Number 2 of 6. One cell's values scatter about the glass's.", "atoms_in_the_cell": {"O": 68, "Ti": 7, "Zr": 27}, "structure": {"method": "A learned potential's quench, last relaxed in r²SCAN+rVV10 by our DFT code.", "cubic_cell_side_angstrom": 10.681, "positions_angstrom": {"O": [[6.88, 5.48, 4.5], [1.71, 0.92, 0.82], [7.65, 6.59, 1.79], [9.6, 6.54, 5.99], [5.68, 4.37, 9.2], [6.24, 10.28, 9.02], [1.16, 10.15, 4.33], [6.98, 2.19, 6.95], [7.99, 3.34, 3.81], [4.49, 2.61, 6.72], [2.11, 3.42, 1.45], [0.72, 0.65, 9.04], [3.48, 0.17, 8.17], [1.75, 4.31, 7.34], [9.71, 9.96, 5.79], [6.98, 10.17, 6.53], [7.25, 8.49, 10.18], [6.86, 1.04, 1.02], [6.94, 0.83, 3.55], [4.96, 8.77, 7.11], [5.14, 6.37, 0.14], [8.52, 0.7, 8.72], [2.69, 3.99, 4.76], [4.24, 8.05, 9.31], [2.94, 5.2, 9.76], [9.36, 0.78, 3.72], [3.99, 0.77, 3.21], [10.57, 3.32, 8.85], [5.74, 9.32, 4.14], [10.36, 8.18, 3.62], [2.94, 8.72, 2.7], [2.5, 6.98, 0.83], [9.77, 9.41, 9.88], [2.32, 2.6, 9.58], [10.68, 6.31, 8.55], [8.3, 9.6, 1.77], [1.99, 1.46, 6.08], [6.59, 6.83, 8.39], [5.6, 8.46, 1.81], [2.82, 6.76, 7.57], [9.68, 1.03, 0.6], [2.18, 5.52, 2.72], [1.61, 1.84, 3.56], [10.49, 3.37, 4.92], [4.98, 3.54, 1.21], [8.16, 4.5, 6.93], [10.12, 5.36, 3.2], [0.34, 4.73, 0.05], [4.8, 5.28, 6.72], [10.15, 3.18, 1.9], [10.19, 1.54, 6.94], [10.19, 7.06, 1.32], [5.3, 3.18, 4.35], [0.73, 9.38, 1.63], [0.73, 8.84, 7.55], [5.09, 1.8, 9.52], [8.49, 8.46, 7.77], [2.62, 9.0, 5.96], [8.39, 5.81, 10.03], [4.51, 0.32, 5.68], [1.59, 6.86, 4.76], [7.87, 8.12, 4.0], [7.59, 3.78, 1.35], [4.18, 10.43, 0.83], [7.85, 2.92, 9.74], [2.24, 9.43, 10.05], [4.41, 7.21, 4.88], [4.93, 5.73, 2.63]], "Ti": [[6.12, 3.11, 10.36], [4.35, 9.1, 5.46], [1.17, 5.07, 8.97], [0.54, 10.14, 0.0], [6.96, 6.8, 10.65], [8.98, 8.06, 2.39], [6.67, 8.76, 8.11]], "Zr": [[6.24, 4.18, 2.86], [2.15, 10.62, 2.63], [9.37, 5.14, 1.14], [4.54, 6.03, 8.69], [0.16, 1.19, 4.99], [2.98, 5.77, 5.75], [5.97, 7.26, 3.55], [8.68, 2.67, 8.04], [1.32, 7.36, 2.53], [7.98, 10.46, 10.47], [5.61, 10.52, 2.37], [7.83, 10.08, 4.73], [1.11, 3.88, 3.27], [0.56, 2.58, 0.2], [8.8, 6.42, 7.85], [6.07, 3.85, 6.13], [0.58, 8.47, 5.48], [2.79, 8.83, 8.06], [3.41, 5.01, 1.14], [3.34, 0.87, 10.03], [8.45, 1.85, 2.28], [9.06, 4.87, 4.84], [3.92, 8.31, 0.61], [3.58, 2.03, 4.88], [1.42, 2.32, 7.76], [5.45, 0.83, 7.43], [9.92, 10.21, 7.88]]}}, "density": {"method": "The volume that VASP's r²SCAN+rVV10 gave after the learned potential's quench.", "known_error": "It was 4% from the measured density (root mean square) in 45 oxide glasses and dense films.", "g_per_cm3": 5.3}, "thermal_conductivity": {"method": "Calculated by the harmonic theory of Allen and Feldman, in r²SCAN+rVV10 without spin, by our plane-wave PAW DFT code. That relaxed the cell's atoms again at its volume, to 0.003 eV/Å, and found its force constants by perturbation theory, at 500 eV and Γ. They were interpolated to 4×4×4 wavevectors, with the long-ranged forces of the Born charges. A mode's diffusivity sums its couplings to the others by the heat flux, and we gave that sum's delta function a Gaussian's standard deviation of 1.2 meV, which is four spacings of the lower half of the modes. The modes have Bose–Einstein statistics, and the structure is frozen at every temperature. Anharmonicity, the long free paths of sound waves, any electrons' heat and a film's interfaces are left out.", "known_error": "It usually reads low, and it failed its check on films. For about 55 bulk oxide glasses at room temperature, it gave a median 0.8 of the measured value, and 0.65 to 1.1 for eight in ten. About a quarter of those were measured as diffusivities, which we multiplied by our own heat capacities. For 19 oxide and nitride films the median was 0.8 too, but that range was 0.5 to 1.6, and it predicted the changes between one laboratory's films no better than assuming none. In–Zn and In–Ga–Zn oxides read 0.45 to 0.75, and no oxide of Hf or Zr could be checked. Other temperatures are nearly unchecked, and the cold values can be much lower still, as Si₃N₄'s was at 100 K.", "at_300_k_w_per_m_k": 1.07, "along_x_y_and_z_at_300_k_w_per_m_k": [1.05, 1.1, 1.07], "by_temperature_w_per_m_k": {"100 K": 0.493, "150 K": 0.718, "200 K": 0.88, "250 K": 0.994, "300 K": 1.07, "400 K": 1.17, "500 K": 1.22, "600 K": 1.26}}, "dielectric_response": {"method": "Perturbation theory in r²SCAN+rVV10 by our DFT code, on a shifted 2×2×2 mesh, with the ions' part from the harmonic modes at Γ. One soft mode can dominate that part in a cell.", "known_error": "These weren't themselves checked against measurements. In 356 oxide cells both constants were a median 2% above those of a method in VASP, whose static constant erred by about 25% against measured oxides. That one was 1.6 to 1.8 times too high for five of nine films with much La or Zr, and only 0.4 to 0.6 of the four highest measured constants, those of Nb₂O₅, SrTa₂O₆, LaLuO₃ and a bismuth borate.", "electronic_dielectric_constant": 4.94, "static_dielectric_constant": 25.0, "mean_born_charges_e": {"O": -2.58, "Ti": 4.81, "Zr": 5.26}}, "notes_on_the_results": {"remarks": ["2 of the 6 melts showed Bragg peaks at first, and ended amorphous only when cooled again, faster."]}, "run_times": ["r²SCAN+rVV10 relaxation, perturbation theory with a field and Allen–Feldman sums in our DFT code (102 atoms): 649 s on 16 vCPUs (AMD EPYC)."]}